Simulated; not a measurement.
{"formula": "Ni2RhS4", "space_group": "Imma", "property": "surface energy and work function", "of": {"face": "(1 0 1)", "terminations": ["Ni, with Ni at 0.69 Å and 3 S at 1.38 Å beneath it as cut", "Ni, with 3 S at 0.69 Å beneath it as cut"]}, "method": {"name": "r²SCAN on a slab", "program": "dft", "known_error": "In our r²SCAN tests on four faces of Fe and Ni, work functions were 0.25 to 1.0 eV too low, and Fe's mean surface energy matched measurement; other magnets' are untested."}, "notes": ["The surface stress is rough: in our test on one face of a metal, it went from 0.8 to 1.9 N/m with the mesh and the thickness.", "The moments are sizes, for each element's outermost atoms, however deep those lie. Each is within a sphere whose radius is about 0.4 of its atom's shortest bond, so a change in that bond at the face changes the value by that alone.", "The cut breaks 12.6 Ni–S (2.17 to 2.31 Å) bonds per nm², for the two new faces together.", "The slab's two sides differ, so its energy and stress are their means, and any pair of numbers is in the order of the terminations.", "The slab is bare and stoichiometric. A learned potential (PET-OMat) chose its cut and starting positions, from which r²SCAN relaxed it, with its middle held. A reconstruction may have been missed, and no other thickness was tried.", "The remaining notes are on the crystal's structure and ground state.", "Without a U, r²SCAN can turn an insulating sulfide or selenide with moments into a metal, as r²SCAN did GaV₄S₈ in our tests, though most such metals had no gap in HSE06 either."], "caution": "Some of these results are doubtful; see the notes after them.", "values": {"mean_surface_energy_J_per_m2": 0.84, "work_function_eV": [4.42, 6.04], "mean_tensile_surface_stress_averaged_over_directions_N_per_m": -0.4, "outer_atoms_move_out_from_slab_middle_A": [{"Ni": -0.31}, {"Ni": -1.58}], "moment_within_spheres_of_topmost_atoms_μB": [{"Ni": 0.79}, {"Ni": 0.91}], "their_moment_within_spheres_in_the_crystal_μB": [{"Ni": 0.35}, {"Ni": 0.41}]}, "structure": {"cell": {"a": 6.721, "b": 6.784, "c": 9.537}, "sites": [["Ni", "4c", 0.25, 0.25, 0.25], ["Ni", "4e", 0, 0.25, 0.6252], ["Rh", "4a", 0, 0, 0], ["S", "8h", 0, 0.0159, 0.2471], ["S", "8i", 0.2404, 0.25, 0.0108]], "relaxed_in": "r²SCAN", "starting_structure": "a calculated one from the Materials Project", "slab": {"atoms": 28, "thickness_A": 11.0, "surface_cell": {"a": 6.78, "b": 6.75, "gamma": 120.2}}}, "ground_state": {"method": "r²SCAN", "program": "dft", "energy_above_hull_meV_per_atom": 0, "magnetic_order": "ferrimagnetic", "kind_of_order_is_decided_in_this_method": false}, "notes_on_the_results": {"notes": ["Relaxing moves Ni atoms by up to 1.6 Å, so the values are of a face that has rearranged, and may no longer end as it was cut.", "The slab was started in the crystal's magnetic order, and no other was tried, but the spins of some Ni atoms near a face turned over.", "Another cut of this face gives 0.87 J/m².", "The remaining notes are on the crystal's structure and ground state.", "DFT often gives a metal weak moments that the real one lacks, so this one's may not be real."]}, "run_times": {"this_property": ["The learned potential PET-OMat, first guess at the structure, which DFT may not use (14 atoms): 7 s on 4 vCPUs (AMD EPYC).", "The learned potential PET-OMat, screening and relaxations of candidate slabs, 3 runs (at most 96 atoms): from 78 s (1 face) to 8.6 min (12 faces) on 16 vCPUs (AMD EPYC), summing to 13 min.", "r²SCAN relaxation in a fixed cell, 5 runs (spin-polarised, cell with vacuum): from 2.2 min (84 atoms, 16 k-points, 5 steps) to 19 min (56 atoms, 24 k-points, 13 steps) on 16 vCPUs, summing to 40 min.", "r²SCAN single point, 10 runs (spin-polarised): from 78 s (14 atoms, 972 k-points) to 6.4 min (84 atoms, 36 k-points, cell with vacuum) on 16 vCPUs, summing to 39 min.", "Together these used 25 vCPU-hours.", "These runs were for 5 cuts of its faces together."]}}